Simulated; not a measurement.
{"film": "amorphous In–Ga–Zn oxide (In:Ga:Zn = 1:2:1)", "defect": "an added O₂ molecule", "series": "O₂ molecules in amorphous In–Ga–Zn oxide (In:Ga:Zn = 1:2:1), from site to site", "method": "Plane-wave PAW DFT in our DFT code, at the one k-point (¼, ¼, ¼) and at the film's own fixed lattice. r²SCAN found the structures, with the middle of a smooth cutoff at 330 eV in the searches and then at 540 eV. HSE06, DD-PBE0 and HISS are single points at those structures, at 510 eV. DD-PBE0 has 1/ε∞ = 0.287 of exact exchange, by the film's calculated ε∞, and HISS is a double range-separated hybrid. An even number of electrons was relaxed without spin, and then tested for a lower magnetic state in r²SCAN, but not in the hybrids. \"HSE06, relaxed\" is no single point, but has each structure converged again in HSE06. At each charge DFT relaxed starting structures about the site. Where a first round of those gave a form of the wanted sort, with an even number of electrons, a learned potential proposed more. The lowest form of that sort was taken, which needn't be the lowest in the cell. Where hops were searched, it then settled, step by step, into any lower minimum that it reaches with its charge kept, either over less than 0.2 eV or, if that minimum is no hop away, by a way no higher than its lowest hop. The film wasn't annealed about it. The two added O stay bonded: as a molecule at 0, a superoxide at −1 and a peroxide at −2. Unlike other even forms, the molecule was relaxed with spin, as a triplet, and has to keep at least 1.4 of its spin of 2 on its own atoms. Two separate added O may lie lower, and so may the charge −4, as two oxide ions. The first starts lay within about 3.5 Å of the chosen O, and were followed wherever they relaxed to. No dispersion correction was added, which would lower a molecule's energy in the film. Its turning and rattling are treated as harmonic vibrations, which is crude in a wide void. A formation energy has the Fermi level at the same method's conduction edge, counts O from ½O₂ at rest, and has Kumagai and Oba's correction for a charge's images. A level (q/q′) is the Fermi level at which those charges' lowest forms tie. Unless they say otherwise, levels are counted from the same method's conduction edge in the perfect cell, with its atoms at rest, so a positive one is in the band. The valence edge is that cell's highest filled level, and a level under it means that the holes would rather be in the band. Two charges' forms may lie at different places, and what is calculated from both then includes the energy of that move. The edges are from a 2×2×2 mesh through Γ. Electrons that spread over more than a quarter of the atoms are the band's, and give no value. Atoms' charges and spins, lengths and harmonic wavenumbers are r²SCAN's, the last with all but the defect's own atoms held. A free energy adds the ideal gases, those atoms' modes and an O₂'s spin states, less the chosen O's three modes for each O of the film that those atoms include or replace, and no other change in the film's vibrations or edges. To see whether the glass itself had relaxed, each of r²SCAN's forms was undone and relaxed, which can miss a gain. A form one hop away wasn't, and may include one. It's the end of a hop that was recorded, and others may end lower. In, Ga and Zn count as bonded to O, F or N within 2.65, 2.35 and 2.5 Å, and to Cl within 0.35 more. Two anions are bonded within 2.1 Å, or 2.3 with Cl. A metal's count of O leaves out an added O₂. Its bond to O is broken or made if it passes that length by 0.15 Å on both sides. Coordinates are in Å from the middle of the defect's anions, or from the O that has most of a lone hole, as are a form's distances to the chosen site and to other forms. The film's change leaves out any atom that is added or taken out, with its bonds.", "film's_making": "The film is modelled by 8 cubic, periodic and stoichiometric cells of 171 atoms, with no surface and no hydrogen of their own. A learned potential cooled each from a melt, at 10 K/ps from 1,900 to 700 K, at no pressure. r²SCAN relaxed the cells to zero pressure, though a cube keeps a shear stress of about 1 GPa, and aged them: it put a vacancy (neutral, and +2) or a proton at each O, or a hydride beside each metal atom, relaxed, undid that and relaxed again, and kept any form that was over 0.04 eV lower with no O–O or metal–metal bond. A wider search can still find lower ones. A sputtered or ALD film isn't made so, and its structure may differ.", "known_errors": "At 30 sites of ten such defects in three compositions, r²SCAN's search was repeated with up to twice the starts and other random shakes. Of their 55 forms, 51 kept their energy within 0.05 eV. The other four differed by 0.3 to 0.5 eV (20 to 35% of r²SCAN's mean gap), two each way, so a search can miss a lower form. In cells four times as large, relaxed again in r²SCAN at the lower cutoff and with no new search, 55 formation energies moved by 0.13 eV, and 39 levels by 0.12 (root mean squares; both about 9% of that gap). Those of charged added O, of two holes and of two trapped electrons moved by up to 0.5. At the same structures, 16 r²SCAN levels differed in VASP by 0.04 eV, and 47 formation energies by 0.08 (root mean squares; 3 and 6% of that gap). From each method's conduction edge, 27 two-electron levels of added O, and of N, F or Cl in an O's place, lay on average 0.60 eV higher in r²SCAN than in the RPA with G₀W₀'s edge, and 0.42 higher in HSE06 (20 and 14% of G₀W₀'s gap). DD-PBE0's and HISS's differed from the RPA's by 2 and 4% of it (root mean squares).", "lab_check": "No energy or level of this defect in an amorphous film was compared with a measurement, so those and their trends with composition are unchecked. We found no sound measured energy of a peroxide of In, Ga or Zn. In crystals, the enthalpies of making Li₂O₂, SrO₂ and BaO₂ from their metals' oxides and O₂ were compared with measured ones, at 298 K and with r²SCAN's harmonic modes. HSE06's were too high by 0.29 eV for each added O (a root mean square; 49% of their size), which misses our bar of 0.2 eV, DD-PBE0's by 49%, HISS's by 41% and r²SCAN's by 27%. HSE06's changes between metals were off by 17% of the measured changes, within our bar of 50%. HSE06's gap of amorphous InGaZnO₄ is 21% under measured ones, and DD-PBE0's and HISS's are 8 to 9% over.", "cell": {"atoms": "In18 Ga36 Zn18 O99", "side_Å": 13.02, "film's_density_g/cm³": 5.66}, "site": "cell 6, site 122, an O that was chosen beside its cell's widest void", "cell's_gap_eV": {"r²SCAN": 1.63, "HSE06": 2.75, "DD-PBE0": 3.81, "HISS": 3.72, "HSE06, relaxed": 2.82}, "calculated_static_permittivity_in_the_correction": 12.2, "charges": [{"charge": "0", "starting_structures": "28", "it_is": "a triplet O₂ molecule", "bonds": ["O–O at 1.206 Å"], "its_anions": [{"atom": "O", "its_metals_(and_how_many_O_each_has)": "none", "Bader_charge_e": -0.1, "spin": 0.86}, {"atom": "O", "its_metals_(and_how_many_O_each_has)": "none", "Bader_charge_e": 0.03, "spin": 1.01}], "from_the_chosen_site_Å": 3.13, "film's_change": {"furthest_move": "O by 0.27 Å"}, "its_own_atoms'_wavenumbers_cm⁻¹": [1576, 206, 194, 117, 106, 84], "formation_energy_eV": {"r²SCAN": 0.27, "HSE06": 0.65, "DD-PBE0": 0.63, "HISS": 0.57, "HSE06, relaxed": 0.65}, "to_add_for_a_free_energy_eV": {"against": "0.2 bar of O₂", "100 °C": 0.61, "250 °C": 0.84}}, {"charge": "−1", "starting_structures": "14, of which 1 shared their charge with a band, or had another spin on the molecule", "it_is": "a superoxide ion", "bonds": ["O–O at 1.325 Å"], "its_anions": [{"atom": "O", "its_metals_(and_how_many_O_each_has)": "In at 2.36 Å (5 O)", "Bader_charge_e": -0.41, "spin": 0.45}, {"atom": "O", "its_metals_(and_how_many_O_each_has)": "In at 2.27 Å (5 O)", "Bader_charge_e": -0.37, "spin": 0.48}], "from_the_chosen_site_Å": 3.13, "film's_change": {"furthest_move": "O by 0.50 Å"}, "its_own_atoms'_wavenumbers_cm⁻¹": [1170, 428, 299, 216, 181, 149], "highest_filled_Kohn–Sham_level,_where_it's_over_the_valence_edge_and_lies_at_the_defect,_from_the_conduction_edge_eV": {"r²SCAN": -0.77, "HSE06": -1.98, "DD-PBE0": -3.07, "HISS": -3.06, "HSE06, relaxed": -1.83}, "formation_energy_eV": {"r²SCAN": -0.25, "HSE06": -0.06, "DD-PBE0": -0.54, "HISS": -0.59, "HSE06, relaxed": -0.11}, "of_which_the_images'_correction_in_r²SCAN_eV": 0.11, "to_add_for_a_free_energy_eV": {"against": "0.2 bar of O₂", "100 °C": 0.7}}, {"charge": "−2", "starting_structures": "40", "it_is": "a peroxide ion", "bonds": ["O–O at 1.465 Å"], "its_anions": [{"atom": "O", "its_metals_(and_how_many_O_each_has)": "Ga at 1.92 Å (4 O), Ga at 2.03 Å (5 O)", "Bader_charge_e": -0.75}, {"atom": "O", "its_metals_(and_how_many_O_each_has)": "Ga at 1.89 Å (4 O)", "Bader_charge_e": -0.65}], "from_the_chosen_site_Å": 4.31, "film's_change": {"furthest_move": "O by 0.67 Å", "move_over_0.5_Å": "2 O"}, "atoms_within_3.5_Å_xyz": "O 0.51 -0.23 0.47; O -0.51 0.23 -0.47; Ga 0.43 1.58 -1.39; Ga 2.14 -0.83 -0.33; Ga 0.08 -1.64 1.87; O 0.84 2.47 0.35; O 2.03 0.61 -1.62; O -0.16 -2.85 0.50; O 0.11 -0.16 3.06; O 2.04 -1.93 1.39; O -0.71 1.29 -2.88; O 1.93 -2.32 -1.41; O -2.59 0.85 1.99", "its_own_atoms'_wavenumbers_cm⁻¹": [917, 572, 489, 385, 260, 201], "highest_filled_Kohn–Sham_level,_where_it's_over_the_valence_edge_and_lies_at_the_defect,_from_the_conduction_edge_eV": {"r²SCAN": -0.21, "HSE06": -1.39, "DD-PBE0": -2.48, "HISS": -2.44, "HSE06, relaxed": -1.3}, "formation_energy_eV": {"r²SCAN": -0.25, "HSE06": -0.3, "DD-PBE0": -1.23, "HISS": -1.27, "HSE06, relaxed": -0.39}, "of_which_the_images'_correction_in_r²SCAN_eV": 0.47, "to_add_for_a_free_energy_eV": {"against": "0.2 bar of O₂", "100 °C": 0.78}}], "between_the_charges'_forms_in_r²SCAN_Å": {"0 and −1": 6.1, "0 and −2": 1.4, "−1 and −2": 7.4}, "levels_from_the_conduction_edge_eV": {"(0/−2)": {"r²SCAN": -0.26, "HSE06": -0.47, "DD-PBE0": -0.93, "HISS": -0.92, "HSE06, relaxed": -0.52}, "(0/−1)": {"r²SCAN": -0.52, "HSE06": -0.71, "DD-PBE0": -1.16, "HISS": -1.15, "HSE06, relaxed": -0.75}, "(−1/−2)": {"r²SCAN": 0.0, "HSE06": -0.23, "DD-PBE0": -0.69, "HISS": -0.69, "HSE06, relaxed": -0.28}}, "correlation_energy_U,_the_second_electron's_level_less_the_first's_eV": {"r²SCAN": 0.52, "HSE06": 0.48, "DD-PBE0": 0.47, "HISS": 0.46, "HSE06, relaxed": 0.47}, "stablest_of_these_charges_at_the_conduction_edge,_before_any_hop": {"r²SCAN": "−1", "HSE06": "−2", "DD-PBE0": "−2", "HISS": "−2", "HSE06, relaxed": "−2"}, "those_methods_agree_on_it": false, "notes": ["At charge −2, in r²SCAN, the highest filled level lies over the conduction edge or within 0.3 eV of it, so in a larger cell the band may take its electrons."], "note_on_the_runs": "A run of rough relaxations has up to four, with the time of all and the steps of the longest.", "run_times": ["rough r²SCAN relaxations of a search, in our DFT code, 8 runs (171 to 173 atoms): 49 to 2,596 s each on 8 vCPUs (AMD EPYC, Intel Xeon).", "rough r²SCAN relaxations of a search, in our DFT code, 27 runs (171 to 173 atoms): 98 to 2,660 s each on 4 vCPUs (AMD EPYC, Intel Xeon).", "relaxations with a learned potential, and not DFT, 2 runs (173 atoms): 6 to 9 s each on one shared H100.", "r²SCAN relaxation and single point, in our DFT code (173 atoms): 1,311 s on 16 vCPUs (Intel Xeon).", "single points in HSE06, DD-PBE0, HISS, with the search for lower states, in our DFT code, 3 runs (173 atoms): 68 to 165 s each on one H100.", "HSE06 relaxation and single point, in our DFT code, 3 runs (173 atoms): 22 to 56 s each on one H100.", "r²SCAN force constants by finite differences, in our DFT code, 4 runs (171 to 173 atoms): 397 to 1,047 s each on 8 vCPUs (AMD EPYC, Intel Xeon).", "r²SCAN relaxation and single point, in our DFT code, 3 runs (171 to 173 atoms): 176 to 333 s each on 8 vCPUs (AMD EPYC).", "the molecule O₂ in each method, in our DFT code (2 atoms): 88 s on one H200.", "single points in HSE06, DD-PBE0, HISS, with the search for lower states, in our DFT code (171 atoms): 40 s on one H200.", "HSE06 relaxation and single point, in our DFT code (171 atoms): 26 s on one H200.", "single points in r²SCAN, HSE06, DD-PBE0, HISS, with the search for lower states, in our DFT code (171 atoms): 139 s on one H200.", "single points in HSE06, with the search for lower states, in our DFT code (171 atoms): 38 s on one H200."]}